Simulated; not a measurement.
{"formula": "KZn(BH4)Cl2", "space_group": "P2_1/m", "property": "large polarons", "method": {"name": "r²SCAN, by Fröhlich's model and Feynman's solution of it, from the band masses, the Born charges and the vibrations at Γ", "program": "dft", "known_error": "In our tests on six simple semiconductors and halides, the electrons' coupling lay within 20% of the value that follows from measurements in five (listed by Devreese, arXiv:cond-mat/0004497) and was half of it in CuCl (whose measured phonon we took from memory), and holes, edges of d or f bands and compounds of Pb, Bi or Po weren't tested."}, "notes": ["The remaining notes are on the crystal's structure and ground state.", "The gap in r²SCAN is typically 20 to 30% too narrow, by our tests."], "caution": "Some of these results are doubtful; see the notes after them.", "structure": {"cell": {"a": 6.414, "b": 6.007, "c": 8.331, "beta": 103.99}, "sites": [["K", "2e", 0.0031, 0.25, 0.2756], ["Zn", "2e", 0.4917, 0.25, 0.6681], ["B", "2e", 0.7196, 0.25, 0.9087], ["H", "2e", 0.6386, 0.25, 0.0247], ["H", "2e", 0.9125, 0.25, 0.9356], ["H", "4f", 0.3414, 0.5761, 0.1722], ["Cl", "2e", 0.1441, 0.25, 0.6645], ["Cl", "2e", 0.5571, 0.25, 0.4162]], "relaxed_in": "r²SCAN", "starting_structure": "a calculated one from the Materials Project"}, "values": {"electron_frohlich_coupling": null, "electron_polaron_binding_meV": null, "electron_polaron_mass_m_e": null, "hole_frohlich_coupling": null, "hole_polaron_binding_meV": null, "hole_polaron_mass_m_e": null, "mean_longitudinal_polar_phonon_meV": null}, "ground_state": {"method": "r²SCAN", "program": "dft", "energy_above_hull_meV_per_atom": 25, "magnetic_order": "none"}, "notes_on_the_results": {"notes": ["A vibration at Γ is imaginary, at 69i cm⁻¹, so the crystal would distort. That vibration's kinetic energy is 51% Cl and 40% Zn. The model can't be solved with that vibration. ε∞, which doesn't depend on the vibrations, is 2.48."]}, "run_times": {"this_property": ["r²SCAN DFPT Γ-point phonons, permittivity and Born charges with their ground state (18 atoms, 36 k-points, further k-points of its own for the field's response): 24 s on 16 vCPUs (AMD EPYC).", "r²SCAN single point with band energies, 2 runs (18 atoms, 36 k-points, bands at 105 k-points): 8 s each on 16 vCPUs (AMD EPYC).", "Together these used 11 vCPU-minutes."]}}